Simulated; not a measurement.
{"material": "amorphous SiO₂/largely crystalline HfO₂ with an oxide layer of 75% V and 25% Be", "family": "dipole layers between amorphous silica and largely crystalline hafnia", "design": {"dopant": "Be", "codopant": "V", "share": 75}, "added_cations_1e14_per_cm2": {"Be": 1.81, "V": 5.44}, "method": "Learned potentials made this structure. NEP89 quenched the two films, and PET-MAD relaxed them, and then, with every mass set to 25 u, melted the middle of the stack at 5000 K, held it at 3200 K for 4.5 ps, cooled it to 1400 K in 9 ps and then to 100 K, and relaxed it. r²SCAN at 500 eV (PAW, Γ point, dipole correction) then relaxed it for up to 12 steps, towards 0.12 eV/Å. Atoms tagged 0 stayed where the potentials put them, and those tagged 2 moved as one body. The undoped stacks' and crystalline oxides' values were calculated beforehand in the DFT code, with the same PAW files. A threshold shift is the vacuum step of a blank, which is the same stack with a layer of HfO₂, less this stack's.", "check_against_measurements": "This method missed its check: for six elements, differences between mean shifts were 0.32 V off, where 0.25 was allowed and predicting no change gives 0.44. That supports a large change's direction, and not its size. The other quantities are unchecked. No measured shift was compared for Be. No measured shift was compared for V.", "limits": "There is no silicon channel, gate metal or fixed charge, and the layer was put at the interface by hand. The potentials have no explicit long-range electrostatics. PET-MAD's energies favour large dipoles more than r²SCAN's do, so it probably exaggerates differences between layers. The slab's free faces can set its gap. The melt's height is fixed by an assumed volume for each oxide, which the added thickness mostly repeats.", "note": "This is one small glass. Its step scatters from glass to glass by 0.6 to 1.2 V, depending on the layer, so only the mean of many is a prediction. A state's shares are as the DFT code divides it among the atoms, and another division would give other shares.", "zero_of_the_shifts": "The blank only adds HfO₂ to HfO₂, which should shift nothing, yet its vacuum step lies 0.26 ± 0.05 V from that of the stack with no layer, for an unknown cause. So the zero of these shifts is unsure by about that much, and those from the blank were mostly more negative than the measured ones.", "threshold_shift_of_all_cells_V": {"mean": 0.0, "standard_error": 0.072, "cells": 127, "mean_from_the_stack_with_no_layer": 0.265}, "r2SCAN": {"vacuum_step_hafnia_less_silica_eV": -3.063, "slab_gap_eV": 1.14, "highest_filled_state_shares": {"O": 0.96, "Si": 0.03, "Hf": 0.0, "V": 0.0, "Be": 0.01}, "lowest_empty_state_shares": {"O": 0.26, "Si": 0.0, "Hf": 0.05, "V": 0.69, "Be": 0.0}, "threshold_shift_V": 2.057, "largest_force_left_eV_per_angstrom": 0.05, "dopants": {"Be": {"effective_coordination_number": 3.36, "oxygen_bond_angstrom": 1.585, "share_of_its_oxygens_on_Si": 0.67, "share_of_its_oxygens_on_Hf": 0.17}, "V": {"effective_coordination_number": 3.74, "oxygen_bond_angstrom": 1.717, "share_of_its_oxygens_on_Si": 0.25, "share_of_its_oxygens_on_Hf": 0.58}}, "Si_O_Si_bridges": 43, "oxygens_on_one_Si": 10, "O_O_bonds": 0}, "structure_from_the_learned_potentials": {"cell_angstrom": [10.5, 10.5, 29.0], "elements": "O Si O Si O O O O O O Si O Si O O O O Si O Si O O O Si O O Si O O O O Si Si Si O O Si O Si O O O O O O O Si Si Si O Si O Si Si O Si O O O O Si O Si Si O O O O O O Si O O Hf O O Hf Hf Hf Hf O Hf O O Hf O Hf Hf Hf Hf O Hf O O O Hf O O Hf Hf O O O O O O O O O O O Hf Hf O O O O O Hf O Hf Hf O Hf Hf O O O Hf O O O O O O O Hf O O O O O O O V V O Be O O O V O O O O V O O V O Be O O O O O O V", "tags": "0111001110100100101001000110011000001110001100011101000001111011111110112112122221121222211112211221122221221212112122212112111222211211111212111111111111111111111111111", "positions_angstrom": [[3.092, 1.121, 7.408], [0.312, 9.608, 10.002], [5.53, 5.971, 9.125], [6.588, 8.553, 10.824], [2.183, 6.984, 5.616], [3.866, 6.94, 7.657], [2.078, 1.941, 9.666], [9.957, 8.474, 9.199], [3.43, 0.466, 11.607], [9.058, 6.115, 8.325], [4.1, 9.564, 12.131], [5.565, 9.463, 7.249], [1.804, 0.98, 8.373], [10.398, 6.31, 10.589], [3.583, 2.873, 5.593], [0.832, 9.074, 6.255], [7.448, 10.346, 14.551], [8.568, 6.41, 6.815], [1.631, 10.028, 9.13], [7.041, 9.083, 7.811], [3.903, 4.361, 7.89], [1.122, 9.388, 14.055], [1.005, 6.893, 7.928], [4.42, 4.039, 6.376], [9.868, 6.897, 5.926], [6.99, 6.994, 11.007], [6.708, 9.363, 13.513], [9.535, 0.22, 5.247], [8.294, 2.97, 7.876], [1.446, 2.052, 12.296], [4.992, 8.854, 10.96], [8.001, 0.454, 5.779], [0.483, 0.132, 5.981], [3.167, 1.306, 5.802], [6.786, 10.088, 5.042], [8.024, 4.979, 6.192], [3.818, 4.774, 11.521], [5.442, 4.894, 11.486], [8.427, 7.3, 14.47], [7.524, 7.674, 7.057], [7.779, 2.079, 5.601], [0.487, 0.898, 7.428], [7.082, 9.037, 9.389], [9.162, 6.821, 13.118], [7.997, 10.326, 7.309], [5.934, 3.531, 6.583], [3.774, 6.914, 6.012], [8.232, 3.247, 9.469], [2.649, 1.862, 11.209], [0.717, 9.144, 11.431], [7.532, 3.424, 6.525], [3.283, 5.5, 12.807], [3.947, 5.738, 8.763], [5.308, 9.598, 5.652], [4.627, 8.132, 5.301], [0.841, 7.464, 6.404], [4.285, 0.281, 5.235], [7.588, 1.918, 10.228], [9.016, 8.509, 15.429], [9.722, 2.983, 10.111], [9.095, 1.59, 10.81], [4.343, 5.45, 5.548], [10.278, 6.9, 9.076], [6.403, 5.606, 10.42], [7.577, 4.604, 9.982], [10.432, 4.594, 12.554], [3.566, 3.172, 11.409], [3.172, 5.527, 10.156], [9.762, 0.33, 10.138], [1.712, 0.873, 5.17], [10.414, 6.184, 12.231], [7.334, 9.389, 12.008], [3.733, 3.13, 21.952], [6.402, 8.248, 18.539], [1.783, 2.021, 16.315], [8.934, 8.377, 23.906], [4.842, 0.1, 16.892], [10.231, 3.126, 23.535], [2.319, 8.378, 22.434], [4.983, 3.126, 23.536], [6.454, 10.126, 22.144], [8.975, 10.038, 19.74], [1.163, 6.986, 12.842], [8.983, 6.625, 21.949], [1.168, 8.424, 18.567], [8.933, 1.379, 23.906], [10.23, 6.625, 23.534], [10.232, 10.125, 23.535], [7.568, 1.376, 22.431], [2.338, 5.702, 16.423], [2.771, 9.878, 18.256], [3.55, 3.198, 19.653], [8.423, 1.441, 20.11], [8.983, 10.125, 21.949], [3.685, 8.379, 23.91], [6.605, 4.827, 18.523], [0.229, 10.333, 18.714], [3.684, 4.883, 23.91], [2.318, 4.879, 22.435], [3.681, 6.656, 19.792], [7.218, 2.772, 14.497], [0.875, 4.876, 23.957], [3.684, 1.379, 23.909], [8.934, 4.878, 23.907], [1.206, 6.628, 22.146], [10.354, 5.075, 20.171], [8.984, 3.126, 21.948], [6.127, 8.375, 23.954], [6.756, 1.006, 16.652], [6.456, 3.126, 22.146], [8.835, 4.277, 17.918], [4.982, 10.125, 23.536], [1.601, 1.186, 18.197], [10.242, 8.281, 20.0], [6.126, 1.376, 23.957], [5.22, 6.281, 18.533], [1.205, 3.126, 22.147], [1.205, 10.128, 22.146], [7.569, 4.876, 22.431], [2.723, 1.31, 20.224], [2.318, 1.378, 22.435], [9.13, 6.59, 19.862], [1.095, 8.65, 16.567], [7.568, 8.377, 22.431], [3.901, 9.977, 19.918], [5.478, 10.402, 18.848], [5.65, 8.814, 16.799], [3.733, 10.127, 21.951], [4.982, 6.625, 23.535], [6.454, 6.626, 22.144], [3.734, 6.629, 21.95], [7.698, 6.628, 18.318], [0.464, 5.078, 16.199], [0.876, 8.376, 23.958], [3.111, 4.21, 15.29], [0.623, 2.608, 19.083], [9.463, 3.358, 19.863], [4.982, 8.244, 20.046], [2.767, 4.916, 20.319], [0.876, 1.376, 23.959], [2.498, 6.842, 18.123], [6.126, 4.875, 23.957], [2.465, 8.34, 20.277], [0.026, 2.76, 14.519], [9.506, 5.57, 16.923], [3.229, 2.876, 16.336], [3.69, 1.814, 17.948], [1.402, 8.594, 12.608], [5.158, 9.826, 13.374], [3.034, 4.147, 17.719], [9.218, 1.767, 12.416], [2.122, 8.84, 15.223], [3.051, 8.463, 12.698], [9.527, 0.53, 16.207], [6.283, 3.916, 16.773], [10.209, 6.775, 17.944], [8.325, 10.027, 16.111], [7.711, 8.432, 20.288], [8.076, 9.521, 17.941], [0.024, 2.861, 12.954], [6.94, 7.822, 14.073], [2.704, 6.823, 13.219], [7.768, 4.812, 20.265], [2.704, 7.096, 15.002], [4.605, 1.942, 15.56], [5.386, 3.642, 19.549], [8.498, 6.042, 15.584], [3.322, 9.982, 15.643], [6.363, 2.496, 15.783]]}, "structure_after_r2SCAN": {"cell_angstrom": [10.5, 10.5, 29.0], "elements": "O Si O Si O O O O O O Si O Si O O O O Si O Si O O O Si O O Si O O O O Si Si Si O O Si O Si O O O O O O O Si Si Si O Si O Si Si O Si O O O O Si O Si Si O O O O O O Si O O Hf O O Hf Hf Hf Hf O Hf O O Hf O Hf Hf Hf Hf O Hf O O O Hf O O Hf Hf O O O O O O O O O O O Hf Hf O O O O O Hf O Hf Hf O Hf Hf O O O Hf O O O O O O O Hf O O O O O O O V V O Be O O O V O O O O V O O V O Be O O O O O O V", "tags": "0111001110100100101001000110011000001110001100011101000001111011111110112112122221121222211112211221122221221212112122212112111222211211111212111111111111111111111111111", "positions_angstrom": [[3.092, 1.121, 7.408], [0.324, 9.591, 9.977], [5.535, 5.957, 9.127], [6.608, 8.519, 10.799], [2.183, 6.984, 5.616], [3.866, 6.94, 7.657], [2.075, 1.929, 9.679], [9.944, 8.471, 9.187], [3.461, 0.452, 11.588], [9.058, 6.115, 8.325], [4.133, 9.559, 12.11], [5.565, 9.463, 7.249], [1.804, 0.98, 8.373], [10.444, 6.299, 10.558], [3.583, 2.873, 5.593], [0.832, 9.074, 6.255], [7.516, 10.336, 14.459], [8.568, 6.41, 6.815], [1.643, 10.02, 9.118], [7.041, 9.083, 7.811], [3.903, 4.361, 7.89], [1.15, 9.433, 13.988], [1.005, 6.893, 7.928], [4.42, 4.039, 6.376], [9.868, 6.897, 5.926], [7.011, 6.968, 11.0], [6.741, 9.345, 13.455], [9.535, 0.22, 5.247], [8.294, 2.97, 7.876], [1.477, 2.032, 12.303], [5.012, 8.814, 10.96], [8.001, 0.454, 5.779], [0.483, 0.132, 5.981], [3.167, 1.306, 5.802], [6.786, 10.088, 5.042], [8.024, 4.979, 6.192], [3.859, 4.752, 11.508], [5.482, 4.859, 11.48], [8.47, 7.298, 14.393], [7.524, 7.674, 7.057], [7.779, 2.079, 5.601], [0.487, 0.898, 7.428], [7.096, 9.032, 9.385], [9.205, 6.821, 13.05], [7.997, 10.326, 7.309], [5.934, 3.531, 6.583], [3.774, 6.914, 6.012], [8.243, 3.23, 9.46], [2.67, 1.851, 11.202], [0.746, 9.095, 11.393], [7.532, 3.424, 6.525], [3.353, 5.497, 12.801], [3.947, 5.738, 8.763], [5.308, 9.598, 5.652], [4.627, 8.132, 5.301], [0.841, 7.464, 6.404], [4.285, 0.281, 5.235], [7.603, 1.902, 10.23], [9.08, 8.497, 15.347], [9.735, 2.965, 10.099], [9.11, 1.582, 10.797], [4.343, 5.45, 5.548], [10.281, 6.9, 9.054], [6.424, 5.582, 10.403], [7.607, 4.592, 9.982], [10.484, 4.582, 12.52], [3.592, 3.153, 11.416], [3.194, 5.517, 10.17], [9.787, 0.314, 10.161], [1.712, 0.873, 5.17], [10.462, 6.168, 12.184], [7.368, 9.371, 11.963], [3.848, 3.144, 21.836], [6.497, 8.25, 18.42], [1.86, 2.045, 16.209], [9.049, 8.39, 23.791], [4.924, 0.11, 16.768], [10.346, 3.139, 23.419], [2.434, 8.391, 22.318], [5.098, 3.139, 23.421], [6.569, 10.139, 22.029], [9.07, 10.047, 19.613], [1.208, 6.965, 12.823], [9.098, 6.638, 21.833], [1.267, 8.436, 18.456], [9.048, 1.392, 23.791], [10.345, 6.638, 23.419], [10.347, 10.138, 23.42], [7.683, 1.389, 22.315], [2.413, 5.709, 16.326], [2.855, 9.89, 18.153], [3.65, 3.206, 19.523], [8.514, 1.449, 20.017], [9.098, 10.138, 21.834], [3.8, 8.392, 23.794], [6.693, 4.825, 18.401], [0.312, 10.348, 18.604], [3.799, 4.896, 23.795], [2.433, 4.892, 22.319], [3.778, 6.665, 19.67], [7.253, 2.771, 14.33], [0.99, 4.89, 23.841], [3.799, 1.392, 23.794], [9.049, 4.891, 23.792], [1.32, 6.641, 22.03], [10.437, 5.07, 20.077], [9.099, 3.14, 21.833], [6.242, 8.388, 23.839], [6.841, 1.017, 16.525], [6.571, 3.139, 22.03], [8.93, 4.26, 17.811], [5.097, 10.138, 23.42], [1.685, 1.189, 18.072], [10.329, 8.289, 19.883], [6.241, 1.389, 23.842], [5.316, 6.272, 18.43], [1.32, 3.14, 22.032], [1.32, 10.141, 22.031], [7.684, 4.889, 22.316], [2.827, 1.322, 20.112], [2.432, 1.391, 22.319], [9.224, 6.594, 19.744], [1.169, 8.658, 16.472], [7.683, 8.39, 22.316], [3.992, 9.989, 19.799], [5.558, 10.423, 18.726], [5.737, 8.826, 16.688], [3.848, 10.141, 21.835], [5.096, 6.639, 23.419], [6.569, 6.639, 22.028], [3.849, 6.642, 21.835], [7.8, 6.63, 18.195], [0.534, 5.088, 16.077], [0.991, 8.39, 23.843], [3.183, 4.237, 15.191], [0.733, 2.619, 18.972], [9.564, 3.36, 19.734], [5.071, 8.258, 19.913], [2.881, 4.926, 20.208], [0.991, 1.389, 23.843], [2.591, 6.859, 18.024], [6.241, 4.888, 23.841], [2.564, 8.352, 20.174], [0.032, 2.774, 14.506], [9.582, 5.566, 16.816], [3.312, 2.888, 16.222], [3.764, 1.825, 17.824], [1.432, 8.566, 12.563], [5.195, 9.818, 13.354], [3.145, 4.163, 17.609], [9.245, 1.769, 12.407], [2.188, 8.869, 15.112], [3.081, 8.467, 12.706], [9.605, 0.531, 16.084], [6.408, 3.917, 16.647], [10.312, 6.751, 17.845], [8.395, 10.033, 16.003], [7.803, 8.441, 20.174], [8.157, 9.532, 17.838], [0.051, 2.853, 12.935], [6.973, 7.81, 14.028], [2.754, 6.817, 13.167], [7.851, 4.828, 20.15], [2.783, 7.118, 14.954], [4.682, 1.97, 15.443], [5.492, 3.602, 19.406], [8.547, 6.032, 15.499], [3.365, 10.025, 15.562], [6.442, 2.504, 15.644]]}, "run_times": ["melt and quench of 2 cells with the learned potential PET-MAD, 64 runs (169 atoms): 3,076 to 5,686 s each on 4 vCPUs (AMD EPYC, Intel Xeon).", "r²SCAN relaxation, 127 runs (169 atoms): 107 to 1,197 s each on 16 vCPUs (AMD EPYC, Intel Xeon).", "HSE06 single point, 4 runs (169 atoms): 589 to 665 s each on 16 vCPUs (AMD EPYC)."]}